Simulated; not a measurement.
{"formula": "Ti3Ni2Au", "space_group": "P-3m1", "property": "plasma frequency and Fermi velocity", "method": {"name": "r²SCAN", "program": "The DFT code and BoltzTraP2 26.3.1", "known_error": "In our tests on 28 metals, its plasma frequencies missed the measured ones by 13% in the median and were mostly too high, most of all in the magnets Fe and FeSn, at 1.7 and 2.6 times the measured."}, "notes": ["BoltzTraP2 interpolated the bands from 2719 irreducible k-points. The sums over the Fermi surface are at 300 K, without spin–orbit coupling. The plasma frequency is Drude's, unscreened. All electrons are taken to have one mean free path λ, which isn't calculated. Correlations that make electrons heavier are left out.", "These are the figures of the magnetic order that is given, and can change much with that order.", "The remaining notes are on the crystal's structure and ground state.", "r²SCAN can give a metal moments that are too large, or that the real one lacks, and can choose the wrong order."], "values": {"plasma_frequency_eV": 1.97, "rms_fermi_velocity_1e5_m_per_s": 1.82, "resistivity_times_mean_free_path_1e-16_ohm_m2": 26.3, "lowest_plasma_frequency_eV": 1.94, "highest_plasma_frequency_eV": 2.05, "resistivity_times_mean_free_path_along_best_axis_1e-16_ohm_m2": 25.3, "resistivity_times_mean_free_path_along_worst_axis_1e-16_ohm_m2": 28.6}, "structure": {"cell": {"a": 4.281, "c": 5.414}, "sites": [["Ti", "1a", 0, 0, 0], ["Ti", "2d", "1/3", "2/3", 0.2365], ["Ni", "2d", "1/3", "2/3", 0.7399], ["Au", "1b", 0, 0, 0.5]], "relaxed_in": "r²SCAN", "starting_structure": "a calculated one from the Alexandria database"}, "ground_state": {"method": "r²SCAN", "program": "dft", "energy_above_hull_meV_per_atom": 48, "magnetic_order": "antiferromagnetic"}, "notes_on_the_results": {"notes": ["The plasma frequency is 1.94 eV in the ab plane and 2.05 along c, with a root mean square of 1.97. On their own k-mesh, these sums have 0.65 states per eV and atom at the Fermi level.", "The resistivity times λ is 25.3 × 10⁻¹⁶ Ω m² in the ab plane and 28.6 along c, with a harmonic mean of 26.3."]}, "run_times": {"this_property": ["r²SCAN single point with band energies, 14 runs (12 atoms, 576 k-points, spin-polarised): from 17 s (bands at 119 k-points) to 53 s (bands at 320 k-points) on 16 vCPUs (AMD EPYC), summing to 8.4 min.", "BoltzTraP2, band interpolation and Boltzmann transport, 5 runs (12 atoms): from 5 s (14 bands, 68 irreducible k-points) to 65 s (16 bands, 2,719 irreducible k-points) on 4 vCPUs (AMD EPYC), summing to 90 s.", "Together these used 2.3 vCPU-hours."]}}